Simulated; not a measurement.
{"formula": "NaCu(SO4)F", "space_group": "C2/c", "property": "dielectric response", "method": {"name": "r²SCAN finite displacements for the vibrations and the Born charges, by forces and Berry phases, and HSE06 perturbation theory for the electronic permittivity, at 0 K, in its magnetic order", "program": "dft", "known_error": "In our tests of this method on magnetic insulators in which HSE06 gave a value, most of them with a U, the electronic permittivity was typically 5% from the measured one (12 crystals, whose mean errors reached 10%), and the static one typically 7% (15, many measured at room temperature, whose mean errors reached 21%)."}, "notes": ["Perturbation theory here doesn't take r²SCAN with spin, so the electronic permittivity is HSE06's, on the same structure.", "The indices and the reflectance, at normal incidence, hold well below the gap and above the vibrations, and the polarisability is by Clausius and Mossotti's relation. A single permittivity is a mean over directions, and the single index and the reflectance follow from the mean electronic permittivity. The principal indices are listed lowest first, and the birefringence is their spread.", "Tensors have x along a and y in the plane of a and b, and a Born tensor is that of the atom at its site's listed position, with a row for each direction of the field. An element's sites are numbered in the structure's order.", "The listed frequencies are harmonic, at Γ and transverse, with each degenerate set given once. Stability away from Γ wasn't calculated.", "The remaining notes are on the crystal's structure and ground state.", "r²SCAN can choose the wrong magnetic order, or give one to a crystal that really has none."], "caution": "Some of these results are doubtful; see the notes after them.", "values": {"static_permittivity": null, "electronic_permittivity": 2.56, "ionic_permittivity": null, "refractive_index": 1.6, "principal_refractive_indices": [1.539, 1.623, 1.633], "birefringence": 0.094, "reflectance_below_the_gap": 0.053, "electronic_polarisability_Å3_per_formula_unit": 7.6, "static_permittivity_tensor": null, "electronic_permittivity_tensor": [[2.37, 0, -0.01], [0, 2.67, 0], [-0.01, 0, 2.63]], "born_charges_e": [{"site": "Na", "mean": 1.16, "tensor": [[1.17, 0, -0.04], [0, 1.21, 0], [-0.09, 0, 1.08]]}, {"site": "Cu", "mean": 2.14, "tensor": [[1.71, 0.2, -0.24], [0.26, 2.24, -0.13], [0.1, -0.06, 2.48]]}, {"site": "S", "mean": 3.67, "tensor": [[3.26, 0, 0.46], [0, 4.04, 0], [-0.77, 0, 3.73]]}, {"site": "O1", "mean": -1.51, "tensor": [[-1.37, 0.48, 0.29], [0.57, -1.79, -0.57], [0.53, -0.66, -1.38]]}, {"site": "O2", "mean": -1.47, "tensor": [[-1.32, -0.41, -0.58], [-0.4, -1.58, -0.63], [-0.29, -0.47, -1.51]]}, {"site": "F", "mean": -1.01, "tensor": [[-0.75, 0, 0.4], [0, -0.75, 0], [0.29, 0, -1.51]]}], "infrared_active_frequencies_cm-1": [38, 102, 116, 128, 142, 150, 170, 195, 211, 216, 269, 293, 301, 433, 457, 515, 553, 585, 612, 639, 955, 991, 1106, 1149], "permittivity_that_each_adds": null, "other_optical_frequencies_cm-1": [42, 93, 119, 120, 151, 177, 200, 230, 257, 257, 354, 432, 478, 502, 599, 614, 630, 959, 1021, 1101, 1191], "highest_polar_longitudinal_frequency_cm-1": 1227}, "structure": {"cell": {"a": 6.784, "b": 8.517, "c": 6.839, "beta": 109.41}, "sites": [["Na", "4e", 0, 0.3508, 0.25], ["Cu", "4a", 0, 0, 0], ["S", "4e", 0, 0.6985, 0.25], ["O", "8f", 0.1148, 0.1982, 0.6453], ["O", "8f", 0.1488, 0.4006, 0.9059], ["F", "4e", 0, 0.0926, 0.25]], "relaxed_in": "r²SCAN", "starting_structure": "a calculated one from the Materials Project"}, "ground_state": {"method": "r²SCAN", "program": "dft", "energy_above_hull_meV_per_atom": 0, "magnetic_order": "antiferromagnetic"}, "notes_on_the_results": {"notes": ["The static permittivity is too unsure to count as a result. It rests on a polar vibration so soft, at 38 cm⁻¹, that a small error in the forces would change it by more than a fifth. As calculated, the static permittivity would be 5.94 along b, and from 7.62 to 32.2 in the plane of a and c, with a mean of 15.2. The polar vibrations' mean frequency, weighted by what each adds and taken over inverse squares, is only roughly 44 cm⁻¹.", "The lowest optical vibration's kinetic energy is 86% Na, and the highest one's 54% O and 46% S.", "The structure's symmetry forbids piezoelectricity.", "For comparison, the crystal was relaxed again and calculated wholly in PBEsol, with a U of 7 eV on Cu. Its volume there is 0.8% larger. Its gap on the k-mesh is then 2.23 eV. That gives a mean electronic permittivity of 2.93 and no firm static one, with the lowest vibration at 31 cm⁻¹. That relaxation, and any run in PBEsol with phonons or Berry phases, count in this record's times, but not in its values.", "The remaining notes are on the crystal's structure and ground state.", "Without a U, the gap in r²SCAN of a compound with moments on an open d shell can be several times too narrow."]}, "run_times": {"this_property": ["r²SCAN finite-difference Γ-point phonons with their ground state (16 atoms, 100 k-points, spin-polarised): 7.0 min on 16 vCPUs (AMD EPYC).", "r²SCAN single point with Berry-phase polarisation, 28 runs (16 atoms, 180 k-points, spin-polarised): 9 to 37 s each on 16 vCPUs, summing to 12 min.", "HSE06 single point (16 atoms, 24 k-points, spin-polarised): 26 s on 16 vCPUs (AMD EPYC).", "HSE06 DFPT permittivity and Born charges with their ground state (16 atoms, 24 k-points, further k-points of its own for the field's response, spin-polarised): 7.0 min on 16 vCPUs (AMD EPYC).", "PBEsol+U single point, 4 runs (16 atoms, spin-polarised): from 14 s (30 k-points, light settings) to 20 s (63 k-points) on 4 vCPUs (AMD EPYC), summing to 69 s.", "PBEsol+U single point (16 atoms, 245 k-points, spin-polarised): 25 s on 16 vCPUs (AMD EPYC).", "PBEsol+U search for the lowest filling of the orbitals, 2 runs (16 atoms, 18 k-points, spin-polarised, light settings): 12 to 14 s each on 4 vCPUs (AMD EPYC).", "PBEsol+U relaxation (16 atoms, 63 k-points, spin-polarised, 6 steps): 17 s on 16 vCPUs (AMD EPYC).", "PBEsol+U single point with band energies, 3 runs (16 atoms, 245 k-points, spin-polarised): from 18 s (bands at 17 k-points) to 32 s (bands at 185 k-points) on 16 vCPUs (AMD EPYC), summing to 75 s.", "PBEsol+U DFPT Γ-point phonons, permittivity and Born charges with their ground state (16 atoms, 100 k-points, further k-points of its own for the field's response, spin-polarised): 1.9 min on 16 vCPUs (AMD EPYC).", "Together these used 8.2 vCPU-hours."]}}